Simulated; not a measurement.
{"formula": "BaSrPd4", "space_group": "F-43m", "property": "plasma frequency and Fermi velocity", "method": {"name": "r²SCAN", "program": "The DFT code and BoltzTraP2 26.3.1", "known_error": "In our tests on 28 metals, its plasma frequencies missed the measured ones by 13% in the median and were mostly too high, most of all in the magnets Fe and FeSn, at 1.7 and 2.6 times the measured."}, "notes": ["BoltzTraP2 interpolated the bands from 165 irreducible k-points. The sums over the Fermi surface are at 300 K, without spin–orbit coupling. The plasma frequency is Drude's, unscreened. All electrons are taken to have one mean free path λ, which isn't calculated. Correlations that make electrons heavier are left out."], "structure": {"cell": {"a": 7.939}, "sites": [["Ba", "4a", 0, 0, 0], ["Sr", "4c", 0.25, 0.25, 0.25], ["Pd", "16e", 0.6247, 0.6247, 0.6247]], "relaxed_in": "r²SCAN", "starting_structure": "a calculated one from the Alexandria database"}, "values": {"plasma_frequency_eV": 2.41, "rms_fermi_velocity_1e5_m_per_s": 4.21, "resistivity_times_mean_free_path_1e-16_ohm_m2": 41.2}, "ground_state": {"method": "r²SCAN", "program": "dft", "energy_above_hull_meV_per_atom": 15, "magnetic_order": "none"}, "notes_on_the_results": {"notes": ["On their own k-mesh, these sums have 0.26 states per eV and atom at the Fermi level."]}, "run_times": {"this_property": ["r²SCAN single point with band energies, 3 runs (6 atoms, 7×7×7 k-mesh): from 12 s (bands at 35 k-points) to 23 s (bands at 165 k-points) on 4 vCPUs, summing to 51 s.", "r²SCAN single point with band energies, 2 runs (6 atoms, 7×7×7 k-mesh, bands at 320 k-points): 15 to 20 s each on 16 vCPUs (AMD EPYC).", "BoltzTraP2, band interpolation and Boltzmann transport, 3 runs (6 atoms, 5 bands): from 5 s (35 irreducible k-points) to 8 s (165 irreducible k-points) on 4 vCPUs, summing to 18 s.", "Together these used 14 vCPU-minutes."]}}